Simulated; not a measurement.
{"material": "amorphous Si₆₄Ca₂₃Zr₁₃ oxynitride with 44% N", "family": "silicate glasses and oxynitrides", "design": {"base": "Si", "second": "Ca", "second_percent": 23, "third": "Zr", "third_percent": 13, "fourth": null, "fourth_percent": 0, "nitrogen": 44}, "nominal_atomic_percent": {"Ca": 9.38, "N": 26.05, "O": 33.15, "Si": 26.11, "Zr": 5.3}, "method": "The learned potential PET-MAD-S 1.6 cooled 6 melts of about 100 atoms (starting temperature 3600 to 4200 K) at 80 to 92 K/ps, with its pressure corrected to DFT's, to 45% of their starting temperature, and then to 300 K in a few ps. r²SCAN+rVV10 then relaxed each glass's atoms and volume at 0 K. Springs kept the hot anions from pairing. So fast a quench leaves more disorder than a real glass has, and the composition may really crystallise or unmix. VASP then calculated the cells in r²SCAN+rVV10 at one k-point, without spin. A cell counts as relaxed if no force is over 0.15 eV/Å. A learned potential proposes how the ions follow a strain or a field, and directions in which it slides are pinned. That can leave one cell's modulus a fifth too high. The moduli are Voigt's averages, an upper bound. Neighbours are counted within 1.32 times the cation's usual distance to its three nearest anions, and their means are over the cations. The mean bond length averages each kind of bond's median. The formation energy is from the elements' crystals and molecules, whose runs had their own cutoff and k-meshes, with no correction. The electrons' responses are plain r²SCAN's. The spectrum is of independent electrons on a finer mesh, with the empty bands raised by HSE06's shift. Tauc's line is fitted where α is 30,000 to 200,000 per cm, and no gap is given where it ends well below the cells' lowest transitions. The index is at 633 nm, from ε∞ in a finite field, with that spectrum's dispersion.", "check_against_measurements": {"summary": "Against measurements on dense films and bulk glasses of oxides and oxynitrides, this method's mean error, and its root-mean-square error in a change, were: density 1% low and 5% (45 cases); Young's modulus 18% low and 21% (29 cases); index 1% high and 3% (34 cases); dielectric constant κ 3% low and 37% (76 cases); Tauc gap 13% low and 23% (31 cases, and 1 with no value). Over amorphous materials of all sorts, they were 1% high and 2% for 50 bond lengths, and 1% high and 13% for 53 coordination numbers. No formation energy or thermal conductivity was compared.", "properties": {"density": {"bar": "met", "least_change_taken_as_resolved": "12%"}, "Young's modulus": {"bar": "missed, with an error in a change of 21% (23% among films), against a bar of 11% and 64% for predicting no change", "least_change_taken_as_resolved": "26%"}, "refractive index": {"bar": "missed, with an error in a change of 4.1% among films, against a bar of 3.5% and 19% for predicting no change", "least_change_taken_as_resolved": "7%"}, "dielectric constant κ": {"bar": "missed, with an error in a change of 37% (45% among films), against a bar of 15% and 90% for predicting no change", "least_change_taken_as_resolved": "45%"}, "Tauc gap": {"bar": "missed, with an error in a change of 23%, against a bar of 9% and 39% for predicting no change", "least_change_taken_as_resolved": "26%"}, "mean bond length": {"bar": "missed, with an error in a change of 2.7% among films, against a bar of 2% and 22% for predicting no change", "least_change_taken_as_resolved": "4%"}, "mean coordination number": {"bar": "missed, with an error in a change of 13% (15% among films), against a bar of 10% and 69% for predicting no change", "least_change_taken_as_resolved": "17%"}}}, "density_g_per_cm3": {"mean": 3.273, "standard_error": 0.032, "cells": 6}, "youngs_modulus_gpa": {"mean": 123.047, "standard_error": 3.872, "cells": 6}, "refractive_index": {"mean": 1.909, "standard_error": 0.011, "cells": 4}, "static_dielectric_constant": {"mean": 10.805, "standard_error": 0.449, "cells": 4}, "tauc_gap_ev": {"mean": 3.705, "standard_error": 0.039, "cells": 4}, "mean_coordination": {"mean": 4.738, "standard_error": 0.039, "cells": 6}, "mean_bond_length_angstrom": {"mean": 1.993, "standard_error": 0.01, "cells": 6}, "formation_energy_ev_per_atom": {"mean": -2.295, "standard_error": 0.01, "cells": 6}, "reuss_lower_bound_on_youngs_modulus_gpa": 108.229, "neighbours": {"Ca": {"N": {"number": 2.268, "median_distance_angstrom": 2.576}, "O": {"number": 4.071, "median_distance_angstrom": 2.38}}, "N": {"Ca": {"number": 0.814, "median_distance_angstrom": 2.576}, "Si": {"number": 2.25, "median_distance_angstrom": 1.72}, "Zr": {"number": 0.526, "median_distance_angstrom": 2.206}}, "O": {"Ca": {"number": 1.152, "median_distance_angstrom": 2.38}, "Si": {"number": 1.389, "median_distance_angstrom": 1.65}, "Zr": {"number": 0.47, "median_distance_angstrom": 2.111}}, "Si": {"N": {"number": 2.25, "median_distance_angstrom": 1.72}, "O": {"number": 1.763, "median_distance_angstrom": 1.65}}, "Zr": {"N": {"number": 2.562, "median_distance_angstrom": 2.206}, "O": {"number": 2.906, "median_distance_angstrom": 2.111}}}, "spectrum": {"note": "Near and below the gap it includes the defect states that so fast a quench leaves.", "photon_energy_ev": [2.7, 3.2, 3.7, 4.2, 4.7, 5.2, 5.7, 6.2, 6.7], "epsilon_2": [0.0, 0.0, 0.03, 0.092, 0.297, 0.63, 1.024, 1.244, 1.733]}, "notes_on_the_results": {"remarks": ["HSE06's highest filled and lowest empty levels at Γ, which may be a defect's, lie 3.68, 3.49, 4.03, 3.54 eV apart in the cells. It puts the six levels on each side of the gap 0.97 eV further apart, on average, than r²SCAN does.", "Tauc's line is fitted to the cells' mean r²SCAN spectrum of independent electrons, raised by that much, where α is 30,000 to 200,000 cm⁻¹. α first reaches 10,000 cm⁻¹ at 4.25 eV and 100,000 cm⁻¹ at 5.40 eV.", "The cells' own indices are 1.886, 1.940, 1.908, 1.900, and those cells' mean density is 3.279 g/cm³."]}, "run_times": ["melt and quench on the learned potential PET-MAD-S 1.6 (with VASP's single points, to correct its pressure), 6 runs (98 to 101 atoms): 5,344 to 6,973 s each on 4 vCPUs (AMD EPYC).", "r²SCAN+rVV10 relaxation in VASP, 6 runs (98 to 101 atoms): 351 to 824 s each on 16 vCPUs (AMD EPYC, Intel Xeon).", "r²SCAN response to a field in VASP, 4 runs (98 to 101 atoms): 1,060 to 2,500 s each on 16 vCPUs (AMD EPYC, Intel Xeon).", "r²SCAN+rVV10 force constants in VASP, 4 runs (98 to 101 atoms): 576 to 639 s each on 16 vCPUs (AMD EPYC, Intel Xeon).", "r²SCAN+rVV10 elastic constants in VASP, 6 runs (98 to 101 atoms): 654 to 1,136 s each on 16 vCPUs (AMD EPYC, Intel Xeon).", "HSE06 levels in VASP, 4 runs (98 to 101 atoms): 172 to 240 s each on 16 vCPUs (AMD EPYC).", "r²SCAN optical spectrum in VASP, 4 runs (98 to 101 atoms): 541 to 774 s each on 16 vCPUs (AMD EPYC, Intel Xeon)."]}